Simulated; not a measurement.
{"formula": "LaPt2Ge2", "space_group": "P2_1/m", "property": "Bader charges", "method": {"name": "r²SCAN, with Bader's analysis of the density", "program": "our DFT code", "known_error": "In our tests on over 100 crystals, our DFT code's and VASP's mean charges of an element differed by 0.01 e in the median, and by about 0.3 e at most, in perchlorates, where our DFT code's match a calculation with all the electrons."}, "notes": ["Sites are numbered by element in the order of the structure's list, and are given only where an element's atoms differ by 0.05 e or more.", "A Bader charge is not an oxidation state: in a salt it's usually smaller, and in an alloy it also counts how the atoms share the space.", "Our own script averages the atoms' charges, and gives any maximum of the density on a bond between two like atoms of a non-metal or metalloid to those atoms.", "Electrons between the atoms, as in an electride, count as an atom's unless the density has a maximum there.", "The values leave out spin–orbit coupling."], "caution": "The crystal's structure or ground state is in some doubt; see the notes after the results.", "values": {"mean_charges_e": {"La": 1.66, "Pt": -1.1, "Ge": 0.27}, "charges_of_unlike_sites_e": {"Pt1": -1.28, "Pt2": -0.92}, "mean_basin_volumes_Å3": {"La": 21.0, "Pt": 22.7, "Ge": 15.6}}, "structure": {"cell": {"a": 4.443, "b": 4.429, "c": 9.911, "beta": 90.53}, "sites": [["La", "2e", 0.248, 0.25, 0.2546], ["Pt", "2e", 0.2539, 0.25, 0.6215], ["Pt", "2e", 0.7776, 0.25, 0.0011], ["Ge", "2e", 0.2703, 0.25, 0.8737], ["Ge", "2e", 0.7519, 0.25, 0.5003]], "relaxed_in": "r²SCAN", "starting_structure": "a calculated one from the Open Quantum Materials Database"}, "ground_state": {"method": "r²SCAN", "program": "our DFT code", "energy_above_hull_meV_per_atom": 11, "magnetic_order": "none"}, "notes_on_the_results": {"notes": ["The remaining notes are on the crystal's structure and ground state.", "The crystal lies 11 meV per atom above another structure of this formula, one from the Materials Project in space group P2_1/c."]}, "run_times": {"this_property": ["Our DFT code, r²SCAN single point with Bader charges (10 atoms, 486 k-points): 28 s on 16 vCPUs (Intel Xeon)."]}}